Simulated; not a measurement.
{"fragment": "SiH3N(CH3)2", "formula": "SiC2H9N", "covered_by": "N(CH3)2*, 4 in the cell, or 3.5 a nm²", "face": "NiSi₂(111)", "about": "Part of a network of reactions for the thermal atomic layer deposition of NiSi2 on itself. The slab was cut from the crystal at rev-vdW-DF2's lattice (a = 5.437 Å), and is 10.9 Å thick, with its lowest 50% of atoms held and Si outermost. In rev-vdW-DF2 it had the lowest surface energy of 18 endings of 9 low-index faces that aren't polar, each in its smallest cell, at chemical potentials midway between those of the film's equilibria with its two neighbouring solids. In rev-vdW-DF2's tests of this slab with Cl, CO and an adatom, a finer k-mesh than the energies' moved an energy of adsorption by up to 0.02 eV (2.5%), a wider cell (where the site was the same) by 0.009 eV (1.1%), and more held layers by 0.01 eV (1.2%), where the percentages are of those energies' mean size.", "method": "Plane-wave PAW DFT in our DFT code. rev-vdW-DF2 made the structures and vibrations, from starts that learned potentials proposed, and r²SCAN+rVV10, optB88-vdW and RPBE are single points on those structures. optB88-vdW is close kin to rev-vdW-DF2, so their agreement shows little. RPBE has no dispersion, so it binds large fragments too weakly, to the slab and to each other. A star marks what is adsorbed. Energies are electronic, with no zero-point energy unless they say so. PET-MAD ran with D3 dispersion. The slab is Ni36Si72, with its lowest 54 atoms held, in a cell of 1.15 nm² by 30 Å, with a dipole correction. Its k-mesh is 2×2 shifted for structures and 3×3 shifted for energies, which are extrapolated from a Gaussian smearing of 0.2 eV. Each energy had a search for lower electronic states. rev-vdW-DF2's also tested for a magnet, and the other methods have spin only where it found one. In a bond or a structure the slab's atoms are marked (s) and the layer's (l), and z is from the slab's highest atom under the layer alone. Atoms count as bonded within 1.22 times the sum of their covalent radii plus 0.1 Å, and hollows of different stacking aren't told apart. Wavenumbers are with the slab held still, so by the reduced mass the stretch of a bond to one of its atoms is too low, by up to about half where that atom is much the lighter. The layer is held still too, so the stretch of a heavy atom's bond to one of its light atoms can be several times too low. The layer's copies are spectators, and whatever the equation names is added to them. Every structure has that same count, which stay whole on the slab but are arranged anew, and its energy is taken against the layer alone, as its own search arranged it, which needn't be the lowest way. What is added can squeeze the spectators into the rest of a small cell, which can cost more than on a wide face at this coverage. Only a metal atom that is added, bare or in a complex, may bond to spectators, and not if one of its ligands is their like. Any other bond to one counts as another species, and so as another step. Whether such a layer would form, or last at a process's temperature, isn't tested here.", "the_layer_alone_in_rev-vdW-DF2": {"copies_by_their_bonds": {"N to 1 Si": 4}}, "known_errors": ["Against 9 binding energies of H, O and small molecules on Ru, Rh and Ir, derived from measurements, the mean absolute error was 0.33 eV (29% of the mean size) in rev-vdW-DF2, 0.49 (43%) in r²SCAN+rVV10, 0.33 (29%) in optB88-vdW and 0.29 (25%) in RPBE. In rev-vdW-DF2, all of them were too strong. RPBE's error is mostly that of NH₃ and two alkanes, which it binds too weakly or not at all. In rev-vdW-DF2, 7 differences between them of over 0.2 eV (0.61 on average) were 25% off, and 100% had the right sign. So rev-vdW-DF2 missed our pass mark (0.2 eV and 25%, with differences under 50% off and 85% right in sign). Trends between faces are barely tested. No measured case had a halogen, a precursor or a large ligand, or was on Mo or a compound.", "That check is of clean faces. Among spectators only two values were checked, water's binding among O on Ru and CO's barrier to burning among O on Rh (with 0.44 of a layer, against the measured 0.5), and the mean absolute error was 0.18 eV (20% of the mean size) in rev-vdW-DF2, 0.33 (37%) in r²SCAN+rVV10, 0.18 (21%) in optB88-vdW and 0.27 (30%) in RPBE. These are too few for a pass.", "A lower arrangement may exist. A fragment that is no step's reactant has seldom had such a start.", "Of 161 random states and tops on covered faces, a search twice as long from another seed found one lower by over 0.1 eV for 29 (18%), by 1.12 eV at most, and only a higher one for 25. It found one for 1 of the 2 that had none.", "In 14 random cases with no spin in the narrower cells, VASP's r²SCAN+rVV10 gave the saddles' heights over their two ends within 0.008 eV of this program's on average (1.0% of their mean size), and 0.04 eV at worst."], "search": "The learned potential PET-MAD relaxed 56 starts, and then 32 changes to the lowest. The starts brought the free molecule down onto the layer or into a hole in it, or took its poses from the clean face, so a lower form may lie behind a barrier. Another learned potential relaxed the lowest again. DFT relaxed 5 of the proposed structures.", "reaction": "SiH3N(CH3)2(g) → SiH3N(CH3)2*", "its_energy_eV": {"covered": {"rev-vdW-DF2": -0.47, "r²SCAN+rVV10": -0.49, "optB88-vdW": -0.63, "RPBE": 0.49, "range": "1.12 eV, 215% of their mean size (0.16 eV without RPBE)", "signs": "differ, but only by RPBE's"}, "clean": {"rev-vdW-DF2": -0.93, "r²SCAN+rVV10": -1.06, "optB88-vdW": -0.97, "RPBE": 0.16}}, "rise_from_the_clean_face_eV": {"rev-vdW-DF2": 0.46, "r²SCAN+rVV10": 0.57, "optB88-vdW": 0.33, "RPBE": 0.33, "range": "0.24 eV, 57% of their mean size (0.24 eV without RPBE)", "signs": "agree"}, "in_rev-vdW-DF2": {"bonded": "it lies clear of the slab", "bonded_on_the_clean_face": "N to 1 Si", "bonds_to_the_slab_Å": "none, and the nearest contact is 3.11 Å", "own_bonds_Å": {"C1–N5": 1.46, "N5–C6": 1.46, "N5–Si10": 1.73, "Si10–H11": 1.5, "Si10–H12": 1.49, "Si10–H13": 1.49}, "bader_charge_e": -0.02, "bader_charges_e": {"C1": 0.34, "N5": -1.44, "C6": 0.34, "Si10": 2.76}, "work_function_eV": {"the_layer_alone": 3.8, "with_it": 3.98}, "wavenumbers_cm-1": "38 41 50 54 66 77 143 162 233 257 274 362 659 668 696 891 941 942 989 1056 1086 1130 1168 1265 1397 1420 1421 1429 1446 1465 2084 2151 2159 2836 2839 2905 2911 2986 2987", "to_the_nearest_spectators_Å": ["H4–H(l) 2.88", "N5–H(l) 2.93", "Si10–H(l) 3.40"], "structure_Å": "C1 0.00 0.00 3.50; H2 -0.03 0.02 2.40; H3 0.08 1.04 3.85; H4 -0.97 -0.41 3.85; N5 1.14 -0.78 3.96; C6 1.13 -2.15 3.45; H7 0.25 -2.73 3.79; H8 1.12 -2.14 2.34; H9 2.04 -2.68 3.77; Si10 1.86 -0.44 5.49; H11 1.06 -0.89 6.68; H12 3.18 -1.14 5.54; H13 2.04 1.04 5.59; H(l) -2.19 -2.26 2.02; H(l) 3.62 -0.38 2.45; H(l) 3.05 1.93 3.35"}, "notes": ["SiH3N(CH3)2* is bound differently on the clean face (N to 1 Si), so the two faces' values are of unlike states."], "run_times": ["a search for a fragment's layers with the learned potential PET-MAD (189 atoms): 6,676 s on 16 vCPUs (AMD EPYC).", "anneals by molecular dynamics, and relaxations with a learned potential, and not DFT (144 atoms): 36 s on one shared H100.", "relaxations with a learned potential, and not DFT, 2 runs (144 to 157 atoms): 2 s each on one shared H100.", "rev-vdW-DF2 relaxation of a slab in our DFT code, 9 runs (144 to 157 atoms): 84 to 667 s each on 16 vCPUs (AMD EPYC, Intel Xeon).", "rev-vdW-DF2 single point on a slab in our DFT code, with a search for lower electronic states, 4 runs (144 to 157 atoms): 51 to 405 s each on 16 vCPUs (AMD EPYC, Intel Xeon).", "a search for a fragment's poses with the learned potential PET-MAD (121 atoms): 1,033 s on 16 vCPUs (AMD EPYC).", "a search for a fragment's poses among spectators with the learned potential PET-MAD (157 atoms): 1,162 s on 16 vCPUs (Intel Xeon).", "r²SCAN+rVV10 single point on a slab in our DFT code, with a search for lower electronic states, 2 runs (144 to 157 atoms): 362 to 678 s each on 16 vCPUs (Intel Xeon).", "optB88-vdW single point on a slab in our DFT code, with a search for lower electronic states, 2 runs (144 to 157 atoms): 58 to 73 s each on 16 vCPUs (AMD EPYC).", "RPBE single point on a slab in our DFT code, with a search for lower electronic states, 2 runs (144 to 157 atoms): 48 to 65 s each on 16 vCPUs (AMD EPYC).", "rev-vdW-DF2 force constants of an adsorbate by finite differences in our DFT code, 3 runs (157 atoms): 374 to 795 s each on 16 vCPUs (AMD EPYC)."]}